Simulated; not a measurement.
{"material": "amorphous SiO₂/largely crystalline HfO₂ with an oxide layer of 75% Li and 25% Al", "family": "dipole layers between amorphous silica and largely crystalline hafnia", "design": {"dopant": "Al", "codopant": "Li", "share": 75}, "added_cations_1e14_per_cm2": {"Al": 1.81, "Li": 5.44}, "method": "Learned potentials made this structure. NEP89 quenched the two films, and PET-MAD relaxed them, and then, with every mass set to 25 u, melted the middle of the stack at 5000 K, held it at 3200 K for 4.5 ps, cooled it to 1400 K in 9 ps and then to 100 K, and relaxed it. r²SCAN at 500 eV (PAW, Γ point, dipole correction) then relaxed it for up to 12 steps, towards 0.12 eV/Å. Atoms tagged 0 stayed where the potentials put them, and those tagged 2 moved as one body. The undoped stacks' and crystalline oxides' values were calculated beforehand in the DFT code, with the same PAW files. A threshold shift is the vacuum step of a blank, which is the same stack with a layer of HfO₂, less this stack's.", "check_against_measurements": "This method missed its check: for six elements, differences between mean shifts were 0.32 V off, where 0.25 was allowed and predicting no change gives 0.44. That supports a large change's direction, and not its size. The other quantities are unchecked. Measured with Al alone, in other stacks: +40 mV for each 10¹⁴/cm² (Suarez-Segovia et al., IEEE Electron Device Letters), and +0.12 V for 0.56 nm of its oxide (Zheng et al., IEEE Transactions on Electron Devices, 2022). No measured shift was compared for Li.", "limits": "There is no silicon channel, gate metal or fixed charge, and the layer was put at the interface by hand. The potentials have no explicit long-range electrostatics. PET-MAD's energies favour large dipoles more than r²SCAN's do, so it probably exaggerates differences between layers. The slab's free faces can set its gap. The melt's height is fixed by an assumed volume for each oxide, which the added thickness mostly repeats.", "note": "This is one small glass. Its step scatters from glass to glass by 0.6 to 1.2 V, depending on the layer, so only the mean of many is a prediction. A state's shares are as the DFT code divides it among the atoms, and another division would give other shares.", "zero_of_the_shifts": "The blank only adds HfO₂ to HfO₂, which should shift nothing, yet its vacuum step lies 0.26 ± 0.05 V from that of the stack with no layer, for an unknown cause. So the zero of these shifts is unsure by about that much, and those from the blank were mostly more negative than the measured ones.", "threshold_shift_of_all_cells_V": {"mean": -0.633, "standard_error": 0.081, "cells": 126, "mean_from_the_stack_with_no_layer": -0.372}, "r2SCAN": {"vacuum_step_hafnia_less_silica_eV": -0.454, "slab_gap_eV": 4.309, "highest_filled_state_shares": {"Si": 0.0, "O": 0.95, "Hf": 0.05, "Li": 0.0, "Al": 0.0}, "lowest_empty_state_shares": {"Si": 0.08, "O": 0.55, "Hf": 0.28, "Li": 0.08, "Al": 0.01}, "threshold_shift_V": -1.24, "largest_force_left_eV_per_angstrom": 0.077, "dopants": {"Al": {"effective_coordination_number": 3.99, "oxygen_bond_angstrom": 1.751, "share_of_its_oxygens_on_Si": 0.5, "share_of_its_oxygens_on_Hf": 0.62}, "Li": {"effective_coordination_number": 3.24, "oxygen_bond_angstrom": 1.99, "share_of_its_oxygens_on_Si": 0.89, "share_of_its_oxygens_on_Hf": 0.42}}, "Si_O_Si_bridges": 39, "oxygens_on_one_Si": 18, "O_O_bonds": 0}, "structure_from_the_learned_potentials": {"cell_angstrom": [10.5, 10.5, 28.0], "elements": "Si O O O O O Si O O O O O Si Si O Si O O O Si O O O Si O Si Si Si O O Si Si O Si Si Si O O O Si Si O Si O O Si O O O O O Si O Si O O O O Si O Si O Si O O O O O O O O O O O O O O O Hf Hf O O O O O Hf Hf Hf Hf O O O O O O O Hf O Hf Hf O Hf O Hf Hf O O O O O Hf O O O O O O Hf O O O Hf O O Hf Hf O Hf O O Hf O Hf Hf O Hf O O O O O O Hf Hf Li Li O Al O O Al O Li Li Li Li O O", "tags": "11011111001111111000010010000111011000100000100000101010101000101110011111122212122121211121221121222221222111211212211212111112221221221112221111111111111111", "positions_angstrom": [[10.123, 3.032, 11.489], [1.258, 5.882, 12.523], [5.498, 1.942, 7.951], [1.064, 3.712, 11.087], [7.58, 1.789, 14.529], [3.547, 8.08, 10.013], [2.641, 6.829, 9.564], [10.43, 4.497, 14.736], [8.62, 5.064, 6.851], [3.021, 6.167, 8.158], [3.527, 0.586, 12.576], [6.84, 5.38, 12.172], [4.941, 8.72, 10.52], [6.259, 1.315, 13.752], [4.147, 8.664, 14.31], [9.76, 7.839, 15.682], [5.251, 8.185, 11.984], [2.45, 4.68, 5.948], [6.457, 4.384, 8.18], [3.416, 8.642, 6.412], [3.221, 0.674, 7.591], [8.019, 5.835, 9.525], [1.993, 8.897, 7.208], [6.089, 3.212, 7.129], [9.314, 6.61, 16.685], [8.752, 9.887, 7.473], [2.376, 6.126, 6.643], [6.188, 8.374, 7.963], [5.011, 3.895, 6.125], [3.895, 1.933, 10.131], [2.09, 4.725, 11.755], [4.516, 1.07, 11.404], [9.232, 0.253, 6.174], [8.21, 5.616, 11.148], [6.554, 5.748, 13.809], [0.744, 7.982, 7.735], [3.233, 3.182, 7.944], [9.786, 8.64, 7.646], [1.117, 7.47, 9.316], [7.53, 5.58, 7.967], [8.826, 3.444, 6.752], [0.48, 1.343, 7.791], [0.002, 1.269, 6.232], [3.533, 9.895, 5.382], [2.874, 5.631, 10.627], [3.462, 3.5, 6.344], [7.404, 2.807, 6.281], [4.726, 8.61, 7.346], [8.807, 0.345, 8.793], [3.287, 2.171, 5.438], [6.161, 10.132, 13.742], [3.953, 1.818, 8.493], [8.796, 5.681, 18.915], [2.821, 0.724, 5.985], [10.277, 2.042, 15.796], [9.991, 2.781, 5.825], [5.851, 1.733, 12.174], [9.069, 2.975, 8.294], [5.539, 8.624, 13.506], [6.768, 6.92, 7.545], [9.789, 1.638, 8.852], [0.836, 6.633, 6.805], [10.418, 3.665, 16.103], [7.237, 9.408, 7.299], [4.984, 10.308, 10.505], [10.103, 1.831, 10.388], [8.984, 4.192, 11.267], [3.229, 7.18, 5.731], [1.272, 0.677, 5.471], [6.533, 7.408, 13.935], [4.945, 1.868, 14.584], [6.154, 8.313, 9.557], [3.696, 7.222, 16.904], [0.045, 7.312, 14.394], [8.857, 1.686, 18.833], [10.014, 5.398, 22.569], [1.957, 5.404, 22.608], [7.525, 3.656, 20.8], [3.492, 0.151, 14.59], [0.809, 0.149, 22.189], [8.961, 3.805, 16.786], [10.052, 3.648, 20.612], [1.958, 8.898, 22.608], [8.947, 0.089, 16.867], [4.759, 5.41, 22.55], [10.148, 0.017, 18.521], [3.39, 8.903, 21.074], [2.553, 5.379, 17.166], [3.726, 3.633, 14.661], [3.566, 8.923, 18.942], [4.76, 1.91, 22.552], [0.883, 8.947, 19.057], [10.051, 7.15, 20.612], [4.8, 7.155, 20.592], [4.077, 1.924, 18.841], [6.65, 3.315, 17.473], [8.642, 5.406, 21.096], [6.656, 7.235, 16.973], [8.642, 1.906, 21.096], [0.81, 7.151, 22.191], [7.527, 7.158, 20.801], [6.05, 0.158, 22.184], [4.759, 8.908, 22.548], [2.164, 8.874, 17.437], [0.811, 3.65, 22.191], [2.271, 0.15, 20.79], [4.799, 3.653, 20.595], [3.772, 10.181, 16.673], [0.183, 8.647, 16.731], [3.603, 5.316, 18.912], [6.052, 3.657, 22.183], [1.12, 3.99, 17.098], [6.063, 8.982, 18.656], [7.199, 5.408, 22.613], [6.453, 0.49, 17.177], [2.274, 3.653, 20.793], [10.014, 8.906, 22.568], [7.477, 9.162, 17.147], [5.054, 5.179, 14.022], [1.961, 1.9, 22.608], [1.658, 10.175, 15.029], [6.052, 7.158, 22.18], [6.111, 5.464, 18.63], [2.464, 5.459, 15.054], [5.094, 7.211, 18.42], [7.648, 5.373, 17.233], [4.103, 4.061, 16.63], [3.391, 1.903, 21.076], [7.202, 1.909, 22.618], [7.524, 0.16, 20.802], [4.977, 3.727, 18.478], [7.199, 8.909, 22.614], [3.39, 5.405, 21.076], [4.795, 0.088, 18.365], [2.271, 7.153, 20.789], [8.642, 8.909, 21.094], [8.759, 8.852, 18.785], [1.427, 6.8, 17.891], [3.186, 3.961, 12.666], [4.798, 0.156, 20.595], [10.019, 1.9, 22.564], [10.05, 0.146, 20.609], [10.13, 7.238, 18.546], [8.051, 1.916, 16.984], [0.175, 7.08, 11.418], [8.749, 3.734, 13.89], [9.908, 2.462, 12.928], [1.27, 1.126, 15.961], [8.94, 6.863, 11.808], [7.561, 5.166, 14.894], [0.921, 5.816, 14.217], [1.358, 0.502, 17.594], [4.9, 4.77, 12.017], [8.561, 7.709, 13.429], [3.939, 6.871, 15.019], [9.39, 1.278, 14.118], [8.429, 8.635, 15.287], [2.518, 2.098, 15.178]]}, "structure_after_r2SCAN": {"cell_angstrom": [10.5, 10.5, 28.0], "elements": "Si O O O O O Si O O O O O Si Si O Si O O O Si O O O Si O Si Si Si O O Si Si O Si Si Si O O O Si Si O Si O O Si O O O O O Si O Si O O O O Si O Si O Si O O O O O O O O O O O O O O O Hf Hf O O O O O Hf Hf Hf Hf O O O O O O O Hf O Hf Hf O Hf O Hf Hf O O O O O Hf O O O O O O Hf O O O Hf O O Hf Hf O Hf O O Hf O Hf Hf O Hf O O O O O O Hf Hf Li Li O Al O O Al O Li Li Li Li O O", "tags": "11011111001111111000010010000111011000100000100000101010101000101110011111122212122121211121221121222221222111211212211212111112221221221112221111111111111111", "positions_angstrom": [[10.164, 3.096, 11.461], [1.215, 6.02, 12.386], [5.498, 1.942, 7.951], [1.034, 3.853, 10.952], [7.548, 2.036, 14.359], [3.53, 8.19, 9.91], [2.661, 6.894, 9.538], [10.342, 4.73, 14.592], [8.62, 5.064, 6.851], [3.021, 6.167, 8.158], [3.532, 0.653, 12.469], [6.81, 5.506, 12.064], [4.907, 8.841, 10.451], [6.227, 1.502, 13.631], [4.17, 8.894, 14.294], [9.694, 8.118, 15.505], [5.108, 8.382, 11.947], [2.45, 4.68, 5.948], [6.457, 4.384, 8.18], [3.416, 8.642, 6.412], [3.221, 0.674, 7.591], [8.071, 5.826, 9.493], [1.993, 8.897, 7.208], [6.089, 3.212, 7.129], [9.203, 6.913, 16.514], [8.752, 9.887, 7.473], [2.376, 6.126, 6.643], [6.188, 8.374, 7.963], [5.011, 3.895, 6.125], [3.841, 2.027, 10.102], [2.058, 4.841, 11.672], [4.518, 1.162, 11.32], [9.232, 0.253, 6.174], [8.22, 5.672, 11.122], [6.505, 5.93, 13.681], [0.744, 7.982, 7.735], [3.233, 3.182, 7.944], [9.786, 8.64, 7.646], [1.114, 7.486, 9.311], [7.53, 5.58, 7.967], [8.826, 3.444, 6.752], [0.48, 1.343, 7.791], [0.002, 1.269, 6.232], [3.533, 9.895, 5.382], [2.955, 5.728, 10.615], [3.462, 3.5, 6.344], [7.404, 2.807, 6.281], [4.726, 8.61, 7.346], [8.807, 0.345, 8.793], [3.287, 2.171, 5.438], [6.192, 10.321, 13.619], [3.953, 1.818, 8.493], [8.7, 5.966, 18.749], [2.821, 0.724, 5.985], [10.193, 2.304, 15.696], [9.991, 2.781, 5.825], [5.833, 1.875, 12.046], [9.069, 2.975, 8.294], [5.522, 8.832, 13.438], [6.768, 6.92, 7.545], [9.789, 1.638, 8.852], [0.836, 6.633, 6.805], [10.331, 3.926, 15.979], [7.237, 9.408, 7.299], [4.991, 10.429, 10.361], [10.114, 1.873, 10.378], [8.964, 4.234, 11.357], [3.229, 7.18, 5.731], [1.272, 0.677, 5.471], [6.523, 7.591, 13.776], [4.904, 2.058, 14.446], [6.144, 8.339, 9.559], [3.6, 7.492, 16.746], [0.013, 7.549, 14.249], [8.758, 1.954, 18.672], [9.912, 5.689, 22.4], [1.854, 5.695, 22.439], [7.423, 3.947, 20.631], [3.425, 0.363, 14.498], [0.706, 0.439, 22.02], [8.891, 4.086, 16.677], [9.949, 3.938, 20.443], [1.856, 9.188, 22.44], [8.853, 0.363, 16.688], [4.656, 5.701, 22.381], [10.053, 0.29, 18.354], [3.287, 9.193, 20.905], [2.469, 5.658, 17.017], [3.69, 3.839, 14.566], [3.48, 9.208, 18.784], [4.658, 2.2, 22.383], [0.778, 9.216, 18.906], [9.948, 7.441, 20.443], [4.697, 7.445, 20.423], [4.001, 2.209, 18.674], [6.566, 3.594, 17.315], [8.54, 5.696, 20.927], [6.555, 7.519, 16.789], [8.539, 2.196, 20.927], [0.707, 7.441, 22.022], [7.425, 7.448, 20.632], [5.948, 0.449, 22.015], [4.656, 9.198, 22.379], [2.07, 9.136, 17.301], [0.708, 3.94, 22.022], [2.168, 0.441, 20.622], [4.696, 3.944, 20.427], [3.684, 10.442, 16.541], [0.099, 8.931, 16.565], [3.511, 5.598, 18.752], [5.949, 3.948, 22.014], [1.05, 4.259, 16.95], [5.984, 9.264, 18.481], [7.096, 5.698, 22.444], [6.363, 0.774, 17.011], [2.171, 3.944, 20.625], [9.912, 9.197, 22.399], [7.384, 9.442, 16.965], [4.992, 5.386, 13.862], [1.858, 2.19, 22.439], [1.574, 10.431, 14.869], [5.949, 7.448, 22.012], [6.021, 5.756, 18.466], [2.402, 5.69, 14.901], [5.007, 7.497, 18.253], [7.559, 5.648, 17.08], [4.031, 4.336, 16.493], [3.288, 2.193, 20.908], [7.099, 2.2, 22.449], [7.421, 0.45, 20.633], [4.904, 4.014, 18.33], [7.096, 9.2, 22.445], [3.287, 5.696, 20.907], [4.718, 0.376, 18.215], [2.168, 7.444, 20.62], [8.539, 9.199, 20.926], [8.661, 9.138, 18.608], [1.318, 7.066, 17.717], [3.129, 4.06, 12.584], [4.696, 0.446, 20.426], [9.916, 2.19, 22.396], [9.947, 0.437, 20.44], [10.026, 7.518, 18.385], [7.974, 2.2, 16.836], [0.164, 7.233, 11.307], [8.743, 3.85, 13.704], [10.058, 2.512, 12.905], [1.186, 1.385, 15.805], [8.944, 6.947, 11.728], [7.485, 5.355, 14.786], [0.852, 6.033, 14.078], [1.268, 0.752, 17.43], [4.83, 4.928, 11.896], [8.515, 7.949, 13.253], [3.857, 7.094, 14.883], [9.336, 1.374, 14.068], [8.385, 8.926, 15.071], [2.469, 2.327, 15.06]]}, "run_times": ["melt and quench of 2 cells with the learned potential PET-MAD, 64 runs (158 atoms): 1,994 to 8,509 s each on 4 vCPUs (AMD EPYC, Intel Xeon).", "r²SCAN relaxation, 126 runs (158 atoms): 89 to 1,089 s each on 16 vCPUs (AMD EPYC, Intel Xeon).", "HSE06 single point, 4 runs (158 atoms): 384 to 628 s each on 16 vCPUs (AMD EPYC, Intel Xeon)."]}